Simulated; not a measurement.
{"title": "La dissolved in CoSi₂", "series": ["Guests in CoSi₂, on the Co site", "Guests in CoSi₂, on the Si site", "La in silicides, on a metal's site", "La in silicides, on a non-metal's site"], "method": "Plane-wave PAW DFT in our DFT code, in a neutral periodic cell of the ideal crystal, of fixed size, at 0 K, with no zero-point energy or spin–orbit coupling. The learned potential PET-OMat-S 1.0 proposed starting structures, and gives none of the values. r²SCAN relaxed them with quicker settings: a 2×2×2 k-mesh, a smearing of 0.2 eV, coarser grids, larger cores for a host's late metals, and plane waves that fade out around 390 eV. r²SCAN's energies are single points at those structures, on a 5×5×5 mesh (interpolated from a coarser one) with that cutoff at 510 eV and a search for lower electronic and magnetic states, and are extrapolated from a smearing of 0.1 eV to none. PBEsol, RPBE and optB86b-vdW gave single points on the coarse mesh, with spin only where r²SCAN has moments and with those structures stretched to each one's own lattice, and take r²SCAN's correction for the mesh.", "definitions": "A solution energy is that of putting one guest atom in the crystal, and is positive where that costs energy. The guest comes from double hexagonal close-packed La. A removed host atom goes to a reservoir at either of two limits. Each is where the host meets that pure element (hexagonal close-packed Co; diamond-cubic Si) or, if that comes first, where the other element's vacancies cost nothing. Each method has its own limits, which are named as in r²SCAN. These are outer bounds, which ignore antisites, the host's other compounds and any that the guest would form. A relaxation volume is by how much the defect would swell a free crystal, from the cell's pressure. The strain energy is roughly what that swelling would take off the solution energy, and hasn't been taken off. A route's highest saddle includes the making of any vacancy, and so is its activation energy in equilibrium, along its easiest direction. Routes and sites that aren't listed aren't compared, and may be lower.", "known_errors": "These solution energies haven't been checked against measurements. In compounds, activation energies were on average 51% off the measured ones, and 9 of 10 were too high. That misses our mark for the values. In tests, a final mesh 1.6 times as dense moved 9 solution energies by 0.03 eV on average (0.9% of their size, and 0.06 eV at most). Cells of twice the size moved 15 solution energies by 0.05 eV on average (1.4% of their size, and 0.19 eV at most). VASP in our DFT code's place moved 9 solution energies by 0.01 eV on average (0.3% of their size, and 0.03 eV at most).", "doubts": ["Some of these results are doubtful; see the notes after them."], "host": {"name": "CoSi₂", "structure": "fluorite", "space_group": "Fm-3m (225)", "r²SCAN lattice constants, Å": [5.316, 5.316, 5.316], "r²SCAN bulk modulus, GPa": 197, "supercell": "192 sites, at least 15.04 Å from their images", "formation energy, eV per atom": {"r²SCAN": -0.41, "PBEsol": -0.58, "RPBE": -0.41, "optB86b-vdW": -0.45}, "r²SCAN mean Bader charges, e": {"Co": -1.16, "Si": 0.58}, "r²SCAN chemical potentials, in eV from the pure elements'": {"Co-rich": {"Co": 0.0, "Si": -0.62}, "Si-rich": {"Co": -1.23, "Si": 0.0}}}, "sites": {"on the Co site": {"solution energy, eV": {"against pure Co": {"r²SCAN": 4.72, "PBEsol": 5.13, "RPBE": 4.65, "optB86b-vdW": 4.92}, "Co-rich": {"r²SCAN": 4.72, "PBEsol": 5.13, "RPBE": 4.65, "optB86b-vdW": 4.92}, "Si-rich": {"r²SCAN": 3.49, "PBEsol": 3.4, "RPBE": 3.41, "optB86b-vdW": 3.57}}, "agreement": "r²SCAN, PBEsol, RPBE and optB86b-vdW put its value against pure Co from 4.65 to 5.13 eV, a spread of 10% of r²SCAN's value.", "in r²SCAN": {"guest's nearest atoms' distances, Å": {"Si": [2.85, 2.85, 2.85, 2.85, 2.85, 2.85, 2.85, 2.85]}, "guest's Bader charge, e": 1.09, "guest's Bader volume, Å³": 20.7, "guest's moment, μB": 0.0, "relaxation volume, Å³": 31.9, "those distances in the perfect crystal, Å": {"Si": [2.3, 2.3, 2.3, 2.3, 2.3, 2.3, 2.3, 2.3]}, "guest's distance from the site, Å": 0.0, "largest move of a host atom, Å": 0.55, "strain energy of the fixed cell, eV": 0.26, "atoms around the guest (x y z from it, Å)": "Si 1.65 -1.64 1.65; Si -1.65 -1.64 1.64; Si 1.64 -1.64 -1.65; Si -1.65 -1.64 -1.65; Si -1.64 1.65 1.65; Si 1.64 1.65 -1.64; Si -1.65 1.64 -1.65; Si 1.64 1.65 1.64"}}, "on the Si site": {"solution energy, eV": {"against pure Si": {"r²SCAN": 3.45, "PBEsol": 3.23, "RPBE": 3.0, "optB86b-vdW": 2.93}, "Co-rich": {"r²SCAN": 2.84, "PBEsol": 2.36, "RPBE": 2.38, "optB86b-vdW": 2.26}, "Si-rich": {"r²SCAN": 3.45, "PBEsol": 3.23, "RPBE": 3.0, "optB86b-vdW": 2.93}}, "agreement": "r²SCAN, PBEsol, RPBE and optB86b-vdW put its value against pure Si from 2.93 to 3.45 eV, a spread of 15% of r²SCAN's value.", "in r²SCAN": {"guest's nearest atoms' distances, Å": {"Co": [2.44, 2.44, 2.44, 2.46], "Si": [2.87, 2.87, 2.87, 2.88, 2.88, 2.88]}, "guest's Bader charge, e": 0.98, "guest's Bader volume, Å³": 18.0, "guest's moment, μB": 0.0, "relaxation volume, Å³": 19.8, "those distances in the perfect crystal, Å": {"Co": [2.3, 2.3, 2.3, 2.3], "Si": [2.66, 2.66, 2.66, 2.66, 2.66, 2.66]}, "guest's distance from the site, Å": 0.02, "largest move of a host atom, Å": 0.22, "strain energy of the fixed cell, eV": 0.1, "atoms around the guest (x y z from it, Å)": "Co 1.40 1.40 -1.42; Co -1.42 1.40 1.40; Co 1.40 -1.42 1.40; Co -1.42 -1.42 -1.42; Si -0.01 2.87 -0.01; Si -0.01 -0.01 2.87; Si 2.87 -0.01 -0.01; Si -2.88 -0.02 -0.02; Si -0.02 -0.02 -2.88; Si -0.02 -2.88 -0.02"}}}, "compared": {"Co-rich": {"lowest of these sites": {"r²SCAN": "Si site", "PBEsol": "Si site", "RPBE": "Si site", "optB86b-vdW": "Si site"}, "each route's highest saddle over the guest on its lowest site, or in a pair with a vacancy where that lies lower, eV": {"by Si vacancies": {"r²SCAN": 3.96, "PBEsol": 3.76, "RPBE": 3.35, "optB86b-vdW": 3.5}}, "such a pair's depth under the lowest site, with its vacancy paid for and with no clusters, eV": {"on Si sites": {"r²SCAN": 2.62, "PBEsol": 2.44, "RPBE": 2.42, "optB86b-vdW": 2.31}}}, "Si-rich": {"lowest of these sites": {"r²SCAN": "Si site", "PBEsol": "Si site", "RPBE": "Si site", "optB86b-vdW": "Si site"}, "each route's highest saddle over the guest on its lowest site, or in a pair with a vacancy where that lies lower, eV": {"by Si vacancies": {"r²SCAN": 3.96, "PBEsol": 3.76, "RPBE": 3.35, "optB86b-vdW": 3.5}}, "such a pair's depth under the lowest site, with its vacancy paid for and with no clusters, eV": {"on Si sites": {"r²SCAN": 2.01, "PBEsol": 1.57, "RPBE": 1.8, "optB86b-vdW": 1.64}}}}, "notes_on_the_results": {"doubts": ["The route by Si vacancies has doubts, which its own record lists."]}, "run_times": ["r²SCAN relaxation of the perfect supercell, in our DFT code (192 atoms): 121 s on 16 vCPUs (AMD EPYC).", "r²SCAN single points at the full cutoff, on the fine mesh with a search for lower electronic states, and on the coarse mesh, in our DFT code (192 atoms): 898 s on 32 vCPUs (AMD EPYC).", "single points in PBEsol, RPBE, optB86b-vdW, in our DFT code (192 atoms): 211 s on 8 vCPUs (AMD EPYC).", "relaxations of a reference crystal or molecule in each functional, in our DFT code, 8 runs (2 to 8 atoms): 6 to 32 s each on 8 vCPUs (AMD EPYC).", "a search for single sites' forms with the learned potential PET-OMat-S 1.0, which only proposes structures, 2 runs (192 atoms): 129 to 207 s each on 4 vCPUs (AMD EPYC, Intel Xeon).", "r²SCAN relaxations of one site, in our DFT code, 2 runs (192 atoms): 276 to 318 s each on 8 vCPUs (AMD EPYC, Intel Xeon).", "r²SCAN single points at the full cutoff, on the fine mesh with a search for lower electronic states, and on the coarse mesh, in our DFT code, 2 runs (192 atoms): 68 to 88 s each on one H100.", "single points in PBEsol, RPBE, optB86b-vdW, in our DFT code, 2 runs (192 atoms): 14 to 16 s each on one H100."]}